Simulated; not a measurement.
{"formula": "Ti5Ga3Al", "space_group": "P6_3/mcm", "property": "relaxed structure and formation energy", "method": {"name": "r²SCAN", "program": "dft", "known_error": "On alloys and other crystals with few anions or none in our tests, it missed measured formation enthalpies by 0.05 eV per atom and volumes by 1.5% on average. Its competing phases and elements may have used any of our builds. Put on one zero, their energies agreed within 0.13 meV per atom in nine of ten, but about one magnetic run in fifty ended in another state."}, "notes": ["A learned potential took the relaxation's first steps, and DFT finished it. No distortion of lower symmetry was looked for, except any that an order of spins or orbitals brings, so the crystal may be unstable against one.", "The hull is built from a list of measured and predicted phases of these elements, in the same method. Most of those were relaxed by a learned potential and then loosely by DFT, which in a few left the potential's cell as it was.", "In our tests the cohesive energies of 22 transition metals missed by 0.4 eV per atom on average, and a compound carries its elements' errors in proportion.", "The states at the Fermi level are averaged over about 0.1 eV.", "A label such as Ti1 counts that element's sites, in the structure's order.", "The formation energy is relative to ω-Ti (lower in r²SCAN than its usual form), α-Ga and fcc Al.", "Our list of phases has no other structure of this formula, so none was compared.", "r²SCAN can give a metal moments that are too large, or that the real one lacks, and can choose the wrong order."], "caution": "Some of these results are doubtful; see the notes after them.", "values": {"formation_energy_eV_per_atom": -0.462, "energy_above_hull_meV_per_atom": 43, "cohesive_energy_eV_per_atom": 4.41, "band_gap_eV": 0.0, "states_at_fermi_level_per_eV_per_atom": 0.62, "unenhanced_sommerfeld_coefficient_mJ_per_K2_per_mol_of_atoms": 1.46, "density_g_per_cm3": 5.51, "volume_Å3_per_atom": 15.92, "magnetic_order": "antiferromagnetic", "kind_of_order_is_decided_in_this_method": false, "net_moment_μB_per_formula_unit": 0.0, "dimensions_of_bonding": 3, "is_polar": false, "nearest_neighbours_Å": {"Ti–Ga": 2.6, "Ti–Al": 2.7, "Ti–Ti": 2.71}, "neighbours": {"Ti1": "8 Ti (2 at 2.71 and 6 at 3.06 Å) and 6 Ga at 2.83 Å", "Ti2": "5 Ga (1 at 2.60, 2 at 2.65 and 2 at 2.76 Å), 2 Al at 2.70 Å and 4 Ti at 3.06 Å", "Ga": "9 Ti at 2.60 to 2.83 Å and 2 Al at 3.18 Å", "Al": "6 Ti at 2.70 Å, 2 Al at 2.71 Å and 6 Ga at 3.18 Å"}, "shortest_distances_of_other_pairs_Å": {"Ga–Ga": 3.41}, "lowest_mixture_of_other_formulas": [{"formula": "Ti5Ga3", "space_group": "I4/mcm", "share_of_atoms": 0.667, "formation_energy_eV_per_atom": -0.507, "structure_is_from": "the Materials Project"}, {"formula": "TiAl2", "space_group": "I4_1/amd", "share_of_atoms": 0.167, "formation_energy_eV_per_atom": -0.471, "structure_is_from": "the Materials Project"}, {"formula": "TiGa", "space_group": "P4/mmm", "share_of_atoms": 0.167, "formation_energy_eV_per_atom": -0.527, "structure_is_from": "the Materials Project"}], "energy_above_that_mixture_meV_per_atom": 43}, "structure": {"cell": {"a": 7.812, "c": 5.422}, "sites": [["Ti", "4d", "1/3", "2/3", 0], ["Ti", "6g", 0.2991, 0, 0.25], ["Ga", "6g", 0.6323, 0, 0.25], ["Al", "2b", 0, 0, 0]], "relaxed_in": "r²SCAN", "before_relaxation": {"source": "a calculated one from the Alexandria database", "space_group": "P6_3/mcm", "cell": {"a": 7.854, "c": 5.419}, "sites": [["Ti", "4d", "1/3", "2/3", 0], ["Ti", "6g", 0.3031, 0, 0.25], ["Ga", "6g", 0.6351, 0, 0.25], ["Al", "2b", 0, 0, 0]]}}, "notes_on_the_results": {"notes": ["The relaxed crystal is itself among the listed phases, one from Alexandria.", "The magnetic order is undecided, since the lowest states are too close to rank with confidence."]}, "run_times": {"relaxation_and_ground_state": ["The learned potential PET-MAD, first guess at the structure, which DFT may not use (18 atoms): 15 s on 4 vCPUs (AMD EPYC).", "r²SCAN single point, 2 runs (18 atoms): 15 s (200 k-points, light settings) and 21 s (45 k-points, spin-polarised) on 4 vCPUs (AMD EPYC).", "r²SCAN single point, 14 runs (spin-polarised): from 10 s (18 atoms, 200 k-points, light settings) to 79 s (36 atoms, 144 k-points, light settings) on 16 vCPUs (AMD EPYC), summing to 8.9 min.", "r²SCAN relaxation, 3 runs (spin-polarised, 5 steps): from 19 s (18 atoms, 175 k-points) to 79 s (18 atoms, 490 k-points) on 16 vCPUs (AMD EPYC), summing to 2.9 min.", "r²SCAN single point, 4 runs (spin-polarised, light settings): from 38 s (18 atoms, 200 k-points) to 2.5 min (36 atoms, 144 k-points) on 16 vCPUs (AMD EPYC), summing to 6.5 min.", "r²SCAN single point with band energies (18 atoms, 490 k-points, bands at 96 k-points, spin-polarised): 59 s on 16 vCPUs (AMD EPYC).", "Together these used 5.2 vCPU-hours."]}}